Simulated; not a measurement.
{"fragment": "NH2", "formula": "H2N", "covered_by": "(Cp)*, 2 in the cell, or 1.2 a nm²", "abbreviations": {"Cp": "cyclopentadienyl, C5H5"}, "face": "Ir(111)", "about": "Part of a network of reactions for the thermal atomic layer deposition of Ir on itself. The slab was cut from the crystal at rev-vdW-DF2's lattice (a = 3.859 Å), and is 11.1 Å thick, with its lowest 67% of atoms held. In rev-vdW-DF2's tests of this slab with Cl, CO and an adatom, a finer k-mesh than the energies' moved an energy of adsorption by up to 0.02 eV (1.0%), a wider cell (where the site was the same) by 0.05 eV (2.3%), and more held layers by 0.06 eV (2.9%), where the percentages are of those energies' mean size.", "method": "Plane-wave PAW DFT in our DFT code. rev-vdW-DF2 made the structures and vibrations, from starts that learned potentials proposed, and r²SCAN+rVV10, optB88-vdW and RPBE are single points on those structures. optB88-vdW is close kin to rev-vdW-DF2, so their agreement shows little. RPBE has no dispersion, so it binds large fragments too weakly, to the slab and to each other. A star marks what is adsorbed. Energies are electronic, with no zero-point energy unless they say so. PET-MAD ran with D3 dispersion. The slab is Ir150, with its lowest 100 atoms held, in a cell of 1.61 nm² by 27.5 Å, with a dipole correction. Its k-mesh is 2×2 shifted for structures and 3×3 shifted for energies, which are extrapolated from a Gaussian smearing of 0.2 eV. Each energy had a search for lower electronic states. rev-vdW-DF2's also tested for a magnet, and the other methods have spin only where it found one. In a bond or a structure the slab's atoms are marked (s) and the layer's (l), and z is from the slab's highest atom under the layer alone. Atoms count as bonded within 1.22 times the sum of their covalent radii plus 0.1 Å, and hollows of different stacking aren't told apart. Wavenumbers are with the slab held still, so by the reduced mass the stretch of a bond to one of its atoms is too low, by up to about half where that atom is much the lighter. The layer is held still too, so the stretch of a heavy atom's bond to one of its light atoms can be several times too low. The layer's copies are spectators, and whatever the equation names is added to them. Every structure has that same count, which stay whole on the slab but are arranged anew, and its energy is taken against the layer alone, as its own search arranged it, which needn't be the lowest way. What is added can squeeze the spectators into the rest of a small cell, which can cost more than on a wide face at this coverage. Only a metal atom that is added, bare or in a complex, may bond to spectators, and not if one of its ligands is their like. Any other bond to one counts as another species, and so as another step. Whether such a layer would form, or last at a process's temperature, isn't tested here.", "the_layer_alone_in_rev-vdW-DF2": {"copies_by_their_bonds": {"C to 1 Ir (×5)": 2}}, "known_errors": ["Against 9 binding energies of H, O and small molecules on Ru, Rh and Ir, derived from measurements, the mean absolute error was 0.33 eV (29% of the mean size) in rev-vdW-DF2, 0.49 (43%) in r²SCAN+rVV10, 0.33 (29%) in optB88-vdW and 0.29 (25%) in RPBE. In rev-vdW-DF2, all of them were too strong. RPBE's error is mostly that of NH₃ and two alkanes, which it binds too weakly or not at all. In rev-vdW-DF2, 7 differences between them of over 0.2 eV (0.61 on average) were 25% off, and 100% had the right sign. So rev-vdW-DF2 missed our pass mark (0.2 eV and 25%, with differences under 50% off and 85% right in sign). Trends between faces are barely tested. No measured case had a halogen, a precursor or a large ligand, or was on Mo or a compound.", "That check is of clean faces. Among spectators only two values were checked, water's binding among O on Ru and CO's barrier to burning among O on Rh (with 0.44 of a layer, against the measured 0.5), and the mean absolute error was 0.18 eV (20% of the mean size) in rev-vdW-DF2, 0.33 (37%) in r²SCAN+rVV10, 0.18 (21%) in optB88-vdW and 0.27 (30%) in RPBE. These are too few for a pass.", "A lower arrangement may exist. A fragment that is no step's reactant has seldom had such a start.", "Of 161 random states and tops on covered faces, a search twice as long from another seed found one lower by over 0.1 eV for 29 (18%), by 1.12 eV at most, and only a higher one for 25. It found one for 1 of the 2 that had none.", "In 14 random cases with no spin in the narrower cells, VASP's r²SCAN+rVV10 gave the saddles' heights over their two ends within 0.008 eV of this program's on average (1.0% of their mean size), and 0.04 eV at worst."], "search": "The learned potential PET-MAD relaxed 73 starts, and then 32 changes to the lowest. Some were set aside, as a spectator broke up (4 starts); it bonded to a spectator (2 starts). Another learned potential relaxed the lowest again. DFT relaxed 4 of the proposed structures.", "reaction": "NH3(g) → NH2* + 0.5 H2(g)", "its_energy_eV": {"covered": {"rev-vdW-DF2": -0.32, "r²SCAN+rVV10": -0.42, "optB88-vdW": -0.3, "RPBE": 0.27, "range": "0.69 eV, 211% of their mean size (0.12 eV without RPBE)", "signs": "differ, but only by RPBE's"}, "clean": {"rev-vdW-DF2": -0.5, "r²SCAN+rVV10": -0.61, "optB88-vdW": -0.47, "RPBE": 0.08}}, "rise_from_the_clean_face_eV": {"rev-vdW-DF2": 0.18, "r²SCAN+rVV10": 0.19, "optB88-vdW": 0.17, "RPBE": 0.2, "range": "0.03 eV, 16% of their mean size (0.02 eV without RPBE)", "signs": "agree"}, "in_rev-vdW-DF2": {"bonded": "N to 2 Ir", "bonded_on_the_clean_face": "N to 2 Ir", "bonds_to_the_slab_Å": {"N1–Ir(s)": [2.1, 2.1]}, "own_bonds_Å": {"N1–H2": 1.02, "N1–H3": 1.02}, "bader_charge_e": -0.23, "bader_charges_e": {"N1": -0.97, "H2": 0.38, "H3": 0.37}, "work_function_eV": {"the_layer_alone": 4.5, "with_it": 4.24}, "wavenumbers_cm-1": "221 321 491 703 748 778 1479 3325 3426", "to_the_nearest_spectators_Å": ["H3–H(l) 2.77", "N1–H(l) 3.96"], "structure_Å": "N1 0.00 0.00 1.52; H2 -0.02 0.84 2.10; H3 -0.02 -0.84 2.10; Ir(s) -1.35 0.03 -0.09; Ir(s) 1.34 0.04 -0.11; H(l) 0.59 -3.53 2.42; H(l) 3.81 -0.13 2.57"}, "notes": ["Some of the clean face's values are from a cell of another width."], "run_times": ["a search for a fragment's layers with the learned potential PET-MAD (230 atoms): 4,885 s on 16 vCPUs (AMD EPYC).", "anneals by molecular dynamics, and relaxations with a learned potential, and not DFT (170 atoms): 148 s on one shared H100.", "relaxations with a learned potential, and not DFT, 2 runs (170 to 173 atoms): 1 s each on one shared H100.", "rev-vdW-DF2 relaxation of a slab in our DFT code, 8 runs (170 to 173 atoms): 261 to 790 s each on 16 vCPUs (AMD EPYC, Intel Xeon).", "a run of our DFT code that needed more memory, 3 runs (170 to 173 atoms): 238 to 360 s each on 16 vCPUs (AMD EPYC).", "rev-vdW-DF2 single point on a slab in our DFT code, with a search for lower electronic states, 3 runs (170 to 173 atoms): 614 to 1,182 s each on 32 vCPUs (AMD EPYC).", "a search for a fragment's poses with the learned potential PET-MAD (153 atoms): 178 s on 16 vCPUs (AMD EPYC).", "a search for a fragment's poses among spectators with the learned potential PET-MAD (173 atoms): 465 s on 16 vCPUs (AMD EPYC).", "r²SCAN+rVV10 single point on a slab in our DFT code, with a search for lower electronic states, 2 runs (170 to 173 atoms): 979 to 1,199 s each on 16 vCPUs (Intel Xeon).", "optB88-vdW single point on a slab in our DFT code, with a search for lower electronic states, 2 runs (170 to 173 atoms): 414 to 434 s each on 16 vCPUs (Intel Xeon).", "RPBE single point on a slab in our DFT code, with a search for lower electronic states, 2 runs (170 to 173 atoms): 190 to 300 s each on 16 vCPUs (AMD EPYC, Intel Xeon).", "rev-vdW-DF2 single point on a slab in our DFT code, with a search for lower electronic states (170 atoms): 138 s on 16 vCPUs (AMD EPYC).", "rev-vdW-DF2 force constants of an adsorbate by finite differences in our DFT code (173 atoms): 1,215 s on 16 vCPUs (Intel Xeon)."]}